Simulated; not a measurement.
{"formula": "Ni15ZnGe4", "space_group": "P4/mmm", "property": "relaxed structure and formation energy", "method": {"name": "r²SCAN", "program": "dft", "known_error": "On magnetic metals in our tests, it missed measured formation enthalpies by 0.08 eV per atom and volumes by 2% on average. Its competing phases and elements may have used any of our builds. Put on one zero, their energies agreed within 0.13 meV per atom in nine of ten, but about one magnetic run in fifty ended in another state."}, "notes": ["A learned potential took the relaxation's first steps, and DFT finished it. No distortion of lower symmetry was looked for, except any that an order of spins or orbitals brings, so the crystal may be unstable against one.", "The hull is built from a list of measured and predicted phases of these elements, in the same method. Most of those were relaxed by a learned potential and then loosely by DFT, which in a few left the potential's cell as it was.", "In our tests the cohesive energies of 22 transition metals missed by 0.4 eV per atom on average, and a compound carries its elements' errors in proportion.", "The states at the Fermi level are averaged over about 0.1 eV.", "A label such as Ni1 counts that element's sites, in the structure's order.", "The formation energy is relative to ferromagnetic fcc Ni, hcp Zn and diamond Ge.", "Our list of phases has no other structure of this formula, so none was compared.", "r²SCAN can give a metal moments that are too large, or that the real one lacks, and can choose the wrong order."], "caution": "Some of these results are doubtful; see the notes after them.", "structure": {"cell": {"a": 3.533, "c": 17.677}, "sites": [["Ni", "1a", 0, 0, 0], ["Ni", "2e", 0, 0.5, 0.5], ["Ni", "2g", 0, 0, 0.2013], ["Ni", "2g", 0, 0, 0.4003], ["Ni", "4i", 0, 0.5, 0.1005], ["Ni", "4i", 0, 0.5, 0.3001], ["Zn", "1c", 0.5, 0.5, 0], ["Ge", "2h", 0.5, 0.5, 0.1982], ["Ge", "2h", 0.5, 0.5, 0.3998]], "relaxed_in": "r²SCAN", "before_relaxation": {"source": "a calculated one from the Alexandria database", "space_group": "P4/mmm", "cell": {"a": 3.577, "c": 17.896}, "sites": [["Ni", "1a", 0, 0, 0], ["Ni", "2e", 0, 0.5, 0.5], ["Ni", "2g", 0, 0, 0.2013], ["Ni", "2g", 0, 0, 0.4003], ["Ni", "4i", 0, 0.5, 0.1009], ["Ni", "4i", 0, 0.5, 0.3001], ["Zn", "1c", 0.5, 0.5, 0], ["Ge", "2h", 0.5, 0.5, 0.1983], ["Ge", "2h", 0.5, 0.5, 0.3996]]}}, "values": {"formation_energy_eV_per_atom": -0.216, "energy_above_hull_meV_per_atom": 5, "cohesive_energy_eV_per_atom": 4.56, "band_gap_eV": 0.0, "states_at_fermi_level_per_eV_per_atom": 0.54, "unenhanced_sommerfeld_coefficient_mJ_per_K2_per_mol_of_atoms": 1.28, "density_g_per_cm3": 9.3, "volume_Å3_per_atom": 11.03, "magnetic_order": "ferromagnetic", "kind_of_order_is_decided_in_this_method": false, "net_moment_μB_per_formula_unit": 2.67, "dimensions_of_bonding": 3, "is_polar": false, "nearest_neighbours_Å": {"Ni–Ge": 2.47, "Ni–Ni": 2.48, "Ni–Zn": 2.5}, "neighbours": {"Ni1": "4 Zn at 2.50 Å and 8 Ni at 2.51 Å [cuboctahedron]", "Ni2, Ni3, Ni4 and Ni6": "8 Ni at 2.48 to 2.51 Å and 4 Ge at 2.50 to 2.52 Å [cuboctahedron]", "Ni5": "2 Ge at 2.47 Å, 8 Ni (4 at 2.50 and 4 at 2.51 Å) and 2 Zn at 2.51 Å [cuboctahedron]", "Zn": "12 Ni (4 at 2.50 and 8 at 2.51 Å) [cuboctahedron]", "Ge1 and Ge2": "12 Ni at 2.47 to 2.52 Å [cuboctahedron]"}, "shortest_distances_of_other_pairs_Å": {"Zn–Ge": 3.5, "Zn–Zn": 3.53, "Ge–Ge": 3.53}, "lowest_mixture_of_other_formulas": [{"formula": "Ni3Ge", "space_group": "Pm-3m", "share_of_atoms": 0.8, "formation_energy_eV_per_atom": -0.244, "structure_is_from": "the Materials Project"}, {"formula": "NiZn", "space_group": "P4/mmm", "share_of_atoms": 0.1, "formation_energy_eV_per_atom": -0.254, "structure_is_from": "the Materials Project"}, {"formula": "Ni", "share_of_atoms": 0.1}], "energy_above_that_mixture_meV_per_atom": 5}, "notes_on_the_results": {"notes": ["The relaxed crystal is itself among the listed phases, one from Alexandria.", "The magnetic order is undecided, since the lowest states are too close to rank with confidence."]}, "run_times": {"relaxation_and_ground_state": ["The learned potential PET-OMat, first guess at the structure, which DFT may not use (20 atoms): 8 s on 4 vCPUs (Intel Xeon).", "r²SCAN single point, 16 runs (20 atoms): from 33 s (50 k-points, spin-polarised) to 3.7 min (144 k-points, spin-polarised, light settings) on 4 vCPUs (Intel Xeon), summing to 24 min.", "r²SCAN single point, 23 runs (spin-polarised): from 19 s (20 atoms, 144 k-points, light settings) to 3.4 min (40 atoms, 484 k-points) on 16 vCPUs, summing to 22 min.", "r²SCAN single point (40 atoms, 72 k-points, spin-polarised, light settings): 76 s on 32 vCPUs (Intel Xeon).", "r²SCAN relaxation (20 atoms, 256 k-points, spin-polarised, 6 steps): 58 s on 16 vCPUs (Intel Xeon).", "r²SCAN single point, 5 runs (40 atoms, spin-polarised, light settings): from 3.3 min (81 k-points) to 12 min (72 k-points) on 16 vCPUs (Intel Xeon), summing to 37 min.", "r²SCAN single point, 4 runs (40 atoms, spin-polarised, light settings): from 4.9 min (72 k-points) to 16 min (81 k-points) on 32 vCPUs (Intel Xeon), summing to 40 min.", "r²SCAN single point with band energies (20 atoms, 968 k-points, bands at 130 k-points, spin-polarised): 1.8 min on 16 vCPUs (Intel Xeon).", "Together these used 40 vCPU-hours."]}}